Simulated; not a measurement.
{"formula": "Ba2TeF2", "space_group": "I4/mmm", "property": "band gap", "method": {"name": "HSE06, without phonons or spin–orbit coupling, but for the values that name the coupling", "program": "dft", "known_error": "In our tests on 150 semiconductors to which it gave 1 to 4 eV, HSE06 missed the measured gap by 0.3 eV on average, and was up to about 1 eV too narrow in ionic ones."}, "notes": ["HSE06's band edges were sought on its k-mesh, at points where the ground state's bands lie at or near their edges, and where its own levels pointed to a narrower gap. So a place that symmetry doesn't fix is usually taken from those bands, and is only rough.", "The change that spin–orbit coupling makes to the gap is from HSE06 made self-consistent with it.", "In our tests on 16 gaps under 4 eV, HSE06 with the coupling was 0.2 eV narrower than measured on average, and it can be 1 eV narrower in an ionic crystal.", "Coordinates of k are in the reciprocal axes of the conventional cell."], "structure": {"cell": {"a": 4.364, "c": 13.847}, "sites": [["Ba", "4e", 0, 0, 0.3568], ["Te", "2a", 0, 0, 0], ["F", "4d", 0, 0.5, 0.25]], "relaxed_in": "r²SCAN+rVV10", "starting_structure": "a calculated one from the Alexandria database"}, "values": {"band_gap_eV": 3.2, "gap_type": "indirect, but nearly direct", "valence_top_at": "near k = (0.25, 0, 0)", "conduction_bottom_at": "zone-boundary point k = (0, 0, 1)", "least_direct_gap_eV": 3.22, "least_direct_gap_at": "zone-boundary point k = (0, 0, 1)", "band_gap_with_spin_orbit_eV": 2.93, "least_direct_gap_with_spin_orbit_eV": 2.94}, "ground_state": {"method": "r²SCAN+rVV10", "program": "dft", "energy_above_hull_meV_per_atom": 0, "band_gap_eV": 2.68, "band_gap_with_spin_orbit_eV": 2.43, "magnetic_order": "none"}, "run_times": {"this_property": ["HSE06 single point with band energies, 2 runs (5 atoms): 9 s (32 k-points, bands at 1 k-point) and 10 s (64 k-points, bands at 2 k-points) on 16 vCPUs (AMD EPYC).", "HSE06+SOC single point with band energies (5 atoms, 32 k-points, bands at 1 k-point): 29 s on 16 vCPUs (AMD EPYC).", "Together these used 13 vCPU-minutes."]}}